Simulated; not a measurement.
{"material": "Fm-3m NdTe(100) on Fm-3m ZrC(100)", "family": "joints between two conductors", "design": {"substrate": "ZrC", "film": "NdTe", "fit": 1}, "method": "One abrupt interface between two stoichiometric slabs in vacuum, at 0 K, with the film strained to the substrate. Indices are on the axes of each space group's standard setting. Each crystal was relaxed beforehand in r²SCAN+rVV10 in VASP. The learned potential PET-MAD ranked its faces and endings, and with D3 chose the arrangement, and but for magnetic metals and some other magnets set the film's thinning and inner displacements and each slab's far face, which DFT holds as they are. r²SCAN+rVV10 in our DFT code (PAW, 480 eV, dipole correction) relaxed up to 6 Å on each side of the interface, and the same atoms of each slab alone, for up to three pairs of endings. The values are those of the pair with the highest work of separation less the cost of its two cuts, which is the potential's less what the bare slabs gain in DFT.", "check_against_measurements": {"summary": "The works were compared with published values for 30 pairs. The 6 pairs of solid elements, whose values rest on estimated surface energies, were 0.27 J/m² off (root mean square), but the 24 of a metal on a carbide, nitride or boride, mostly measured as liquid drops and then raised by 28% (the median by which the solid metals' calculated surface energies exceed their liquids' measured surface tensions), were 1.3 J/m² too high on average, and their differences hardly beat predicting none (1.15 against 1.26 J/m²). The work functions of 41 faces, nearly all of elements, were 0.31 eV off, and 0.11 eV too low on average. Works between other compounds, and the distance, are unchecked. About a fifth of the library was added after this comparison: most of its magnets, ordered alloys and semimetals, every crystal of over 24 atoms, and those with Pr, Nd or a noble gas.", "properties": {"work of separation": {"bar": "missed, with an error in a change of 1.18 J/m², against a bar of 0.45 and 1.44 for predicting no change", "least_change_taken_as_resolved": "1.45 J/m²"}, "contact potential": {"bar": "missed, with an error in a change of 0.41 eV, against a bar of 0.30 and 0.82 for predicting no change", "least_change_taken_as_resolved": "0.45 eV"}}}, "warnings": ["The 4f electrons of Nd are held in the core, as for a trivalent atom, by pslibrary's PAW files with an added f projector that was set by agreement with VASP.", "Nothing tests how far the two crystals would react in time, or whether this interface could be grown. Other faces, endings or oxygen contents can give very different values."], "substrate": {"formula": "ZrC", "space_group": "Fm-3m", "lattice_lengths_A": [4.705, 4.705, 4.705], "face": "(100)", "cells_in_the_ending": 1, "outer_planes_before_relaxing": "ZrC, ZrC at 2.4 Å", "on_the_relaxed_bare_face": "each element's outermost atom lies at a depth of 0.0 Å for C and 0.1 Å for Zr", "bare_work_function_eV": 4.1}, "film": {"formula": "NdTe", "space_group": "Fm-3m", "lattice_lengths_A": [6.339, 6.339, 6.339], "face": "(100)", "cells_in_the_ending": 1, "outer_planes_before_relaxing": "NdTe, NdTe at 3.2 Å", "on_the_relaxed_bare_face": "each element's outermost atom lies at a depth of 0.0 Å for Te and 0.6 Å for Nd", "note": "The lattice lengths are the unstrained crystal's, and the bare levels the strained film's.", "bare_work_function_eV": 3.16}, "fit": "5 cells of NdTe(100) on 9 of ZrC(100), with [031] along [011], in 99.6 Å² and 130 atoms; the film is strained by −0.4% and −0.4% in the plane and +0.3% along its normal", "values": {"work_of_separation_J_per_m2": 1.08, "shortest_distance_across_A": 2.54, "contact_potential_eV": -0.93}, "standard_errors": {}, "definitions": {"work_of_separation_J_per_m2": "The energy to part the interface into two relaxed slabs, with the film still strained.", "shortest_distance_across_A": "The shortest distance between an atom of the substrate and one of the film.", "contact_potential_eV": "The film's work function less the substrate's, on the bare faces that join."}, "search": ["the learned potential PET-MAD, with D3's dispersion, relaxed 32 placings, and has a work of separation of 1.22 J/m² for this one", "ZrC ends, before relaxing and in one cell of its face, in ZrC, ZrC at 2.4 Å", "NdTe ends, before relaxing and in one cell of its face, in NdTe, NdTe at 3.2 Å", "the potential has no spin, and was given La in place of Nd"], "other_endings": [], "bonding": "shortest distance across 2.54 Å (Nd–C, the film's atom first); contacts within 1.17 times their covalent radii and 0.7 Å of both atoms' shortest: Nd–C 5.0 per nm² at 2.54–3.19 Å, Nd–Zr 4.0 per nm² at 2.94–3.38 Å, Te–Zr 4.0 per nm² at 3.28–3.58 Å", "structure": {"cell_A": [[9.982, 0.0, 0.0], [0.0, 9.982, 0.0], [0.0, 0.0, 35.84]], "symbols": "Zr C Zr C Zr C Zr C Zr C Zr C Zr C Zr C Zr C Zr C Zr C Zr C Zr C Zr C Zr C Zr C Zr C Zr C Zr C Zr C Zr C Zr C Zr C Zr C Zr C Zr C Zr C Zr C Zr C Zr C Zr C Zr C Zr C Zr C Zr C Zr C Zr C Zr C Zr C Zr C Zr C Zr C Zr C Zr C Zr C Nd Te Nd Te Nd Te Nd Te Nd Te Nd Te Nd Te Nd Te Nd Te Nd Te Nd Te Nd Te Nd Te Nd Te Nd Te Nd Te Nd Te Nd Te Nd Te Nd Te", "substrate_atoms": 90, "positions_from_the_learned_potential_A": [[9.98, 9.98, 6.7], [1.66, 1.66, 6.62], [1.66, 1.66, 8.99], [9.98, 9.98, 8.96], [0.0, 0.0, 11.31], [1.66, 1.66, 11.31], [1.65, 1.67, 13.63], [9.98, 0.0, 13.74], [0.04, 0.02, 16.03], [1.69, 1.71, 16.09], [9.98, 3.33, 6.7], [1.66, 4.99, 6.62], [1.66, 4.99, 8.99], [9.98, 3.33, 8.96], [0.0, 3.33, 11.31], [1.66, 4.99, 11.31], [1.69, 4.97, 13.64], [9.97, 3.31, 13.67], [9.93, 3.33, 15.84], [1.63, 4.91, 16.11], [9.98, 6.65, 6.7], [1.66, 8.31, 6.62], [1.66, 8.32, 8.99], [9.98, 6.65, 8.96], [0.0, 6.65, 11.31], [1.66, 8.32, 11.31], [1.65, 8.32, 13.63], [0.02, 6.65, 13.68], [0.02, 6.6, 15.84], [1.68, 8.36, 16.12], [3.32, 9.98, 6.7], [4.99, 1.66, 6.62], [4.99, 1.66, 8.99], [3.32, 9.98, 8.96], [3.33, 0.0, 11.31], [4.99, 1.66, 11.31], [5.01, 1.67, 13.61], [3.32, 0.0, 13.63], [3.34, 0.03, 15.74], [5.03, 1.62, 15.99], [3.32, 3.33, 6.7], [4.99, 4.99, 6.62], [4.99, 4.99, 8.99], [3.32, 3.33, 8.96], [3.33, 3.33, 11.31], [4.99, 4.99, 11.31], [4.98, 5.0, 13.63], [3.34, 3.33, 13.71], [3.36, 3.29, 15.93], [5.03, 5.02, 16.26], [3.32, 6.65, 6.7], [4.99, 8.31, 6.62], [4.99, 8.32, 8.99], [3.32, 6.65, 8.96], [3.33, 6.65, 11.31], [4.99, 8.32, 11.31], [4.99, 8.3, 13.63], [3.32, 6.64, 13.73], [3.3, 6.67, 15.98], [4.92, 8.33, 16.04], [6.65, 9.98, 6.7], [8.32, 1.66, 6.62], [8.32, 1.66, 8.99], [6.65, 9.98, 8.96], [6.65, 0.0, 11.31], [8.32, 1.66, 11.31], [8.31, 1.64, 13.64], [6.67, 9.96, 13.71], [6.61, 9.95, 15.92], [8.26, 1.69, 16.22], [6.65, 3.33, 6.7], [8.32, 4.99, 6.62], [8.32, 4.99, 8.99], [6.65, 3.33, 8.96], [6.65, 3.33, 11.31], [8.32, 4.99, 11.31], [8.31, 5.0, 13.6], [6.65, 3.33, 13.68], [6.66, 3.35, 15.87], [8.32, 5.02, 15.92], [6.65, 6.65, 6.7], [8.32, 8.31, 6.62], [8.32, 8.32, 8.99], [6.65, 6.65, 8.96], [6.65, 6.65, 11.31], [8.32, 8.32, 11.31], [8.34, 8.34, 13.65], [6.65, 6.66, 13.69], [6.7, 6.67, 15.89], [8.37, 8.27, 16.19], [2.31, 6.57, 28.75], [3.31, 9.56, 29.22], [3.31, 9.56, 25.85], [2.31, 6.56, 25.65], [2.32, 6.56, 22.56], [3.31, 9.55, 22.37], [3.3, 9.44, 18.61], [2.31, 6.57, 19.37], [4.31, 2.58, 28.75], [5.31, 5.57, 29.22], [5.31, 5.56, 25.85], [4.31, 2.57, 25.65], [4.31, 2.56, 22.55], [5.31, 5.56, 22.41], [5.29, 5.44, 18.77], [4.28, 2.5, 19.36], [8.3, 4.57, 28.75], [9.3, 7.57, 29.22], [9.3, 7.56, 25.85], [8.3, 4.56, 25.65], [8.31, 4.56, 22.58], [9.3, 7.56, 22.39], [9.14, 7.65, 18.71], [8.34, 4.59, 19.44], [0.32, 0.58, 28.75], [1.32, 3.57, 29.22], [1.31, 3.57, 25.85], [0.31, 0.57, 25.65], [0.32, 0.56, 22.55], [1.32, 3.56, 22.39], [1.36, 3.64, 18.69], [0.38, 0.55, 19.35], [6.31, 8.57, 28.75], [7.3, 1.58, 29.22], [7.3, 1.57, 25.85], [6.3, 8.56, 25.65], [6.31, 8.56, 22.56], [7.31, 1.57, 22.4], [7.45, 1.63, 18.73], [6.25, 8.6, 19.38]], "relaxed_positions_A": [[9.98, 9.98, 6.7], [1.66, 1.66, 6.62], [1.66, 1.66, 8.99], [9.98, 9.98, 8.96], [0.0, 0.0, 11.31], [1.66, 1.66, 11.31], [1.64, 1.67, 13.64], [9.97, 0.0, 13.74], [0.03, 0.02, 16.04], [1.68, 1.7, 16.08], [9.98, 3.33, 6.7], [1.66, 4.99, 6.62], [1.66, 4.99, 8.99], [9.98, 3.33, 8.96], [0.0, 3.33, 11.31], [1.66, 4.99, 11.31], [1.69, 4.98, 13.65], [9.97, 3.31, 13.69], [9.93, 3.33, 15.88], [1.63, 4.91, 16.11], [9.98, 6.65, 6.7], [1.66, 8.31, 6.62], [1.66, 8.32, 8.99], [9.98, 6.65, 8.96], [0.0, 6.65, 11.31], [1.66, 8.32, 11.31], [1.65, 8.32, 13.64], [0.02, 6.66, 13.7], [0.03, 6.6, 15.87], [1.7, 8.36, 16.08], [3.32, 9.98, 6.7], [4.99, 1.66, 6.62], [4.99, 1.66, 8.99], [3.32, 9.98, 8.96], [3.33, 0.0, 11.31], [4.99, 1.66, 11.31], [5.0, 1.68, 13.63], [3.32, 0.01, 13.64], [3.33, 0.02, 15.77], [5.01, 1.62, 15.96], [3.32, 3.33, 6.7], [4.99, 4.99, 6.62], [4.99, 4.99, 8.99], [3.32, 3.33, 8.96], [3.33, 3.33, 11.31], [4.99, 4.99, 11.31], [4.98, 5.0, 13.63], [3.34, 3.34, 13.71], [3.36, 3.29, 15.96], [5.03, 5.02, 16.24], [3.32, 6.65, 6.7], [4.99, 8.31, 6.62], [4.99, 8.32, 8.99], [3.32, 6.65, 8.96], [3.33, 6.65, 11.31], [4.99, 8.32, 11.31], [5.0, 8.3, 13.64], [3.33, 6.64, 13.73], [3.31, 6.67, 15.99], [4.93, 8.34, 16.02], [6.65, 9.98, 6.7], [8.32, 1.66, 6.62], [8.32, 1.66, 8.99], [6.65, 9.98, 8.96], [6.65, 0.0, 11.31], [8.32, 1.66, 11.31], [8.31, 1.64, 13.64], [6.67, 9.97, 13.71], [6.61, 9.95, 15.95], [8.25, 1.68, 16.21], [6.65, 3.33, 6.7], [8.32, 4.99, 6.62], [8.32, 4.99, 8.99], [6.65, 3.33, 8.96], [6.65, 3.33, 11.31], [8.32, 4.99, 11.31], [8.31, 4.99, 13.62], [6.64, 3.33, 13.7], [6.65, 3.36, 15.91], [8.32, 5.01, 15.89], [6.65, 6.65, 6.7], [8.32, 8.31, 6.62], [8.32, 8.32, 8.99], [6.65, 6.65, 8.96], [6.65, 6.65, 11.31], [8.32, 8.32, 11.31], [8.33, 8.33, 13.65], [6.65, 6.67, 13.71], [6.7, 6.66, 15.92], [8.38, 8.26, 16.2], [2.31, 6.57, 28.54], [3.31, 9.56, 29.0], [3.31, 9.56, 25.63], [2.31, 6.56, 25.44], [2.32, 6.56, 22.36], [3.3, 9.56, 22.26], [3.26, 9.43, 18.65], [2.25, 6.59, 19.21], [4.31, 2.58, 28.54], [5.3, 5.57, 29.0], [5.3, 5.56, 25.63], [4.3, 2.57, 25.44], [4.29, 2.6, 22.35], [5.3, 5.57, 22.3], [5.22, 5.38, 18.75], [4.31, 2.45, 19.22], [8.3, 4.57, 28.54], [9.3, 7.57, 29.0], [9.29, 7.56, 25.63], [8.29, 4.57, 25.44], [8.29, 4.55, 22.33], [9.3, 7.55, 22.29], [9.05, 7.75, 18.7], [8.33, 4.63, 19.19], [0.31, 0.58, 28.54], [1.31, 3.57, 29.0], [1.31, 3.57, 25.63], [0.31, 0.57, 25.44], [0.29, 0.56, 22.39], [1.3, 3.56, 22.27], [1.4, 3.64, 18.71], [0.39, 0.59, 19.25], [6.3, 8.57, 28.54], [7.3, 1.58, 29.0], [7.3, 1.57, 25.63], [6.3, 8.56, 25.44], [6.31, 8.56, 22.36], [7.28, 1.57, 22.29], [7.5, 1.65, 18.7], [6.19, 8.6, 19.24]], "largest_force_eV_per_A": 0.035}, "run_times": ["structure search with the learned potential PET-MAD and D3 (130 atoms): 112 s on 16 vCPUs (Intel Xeon).", "r²SCAN+rVV10 relaxation of a slab in our DFT code, 3 runs (40 to 130 atoms): 59 to 304 s each on 16 vCPUs (Intel Xeon).", "r²SCAN+rVV10 single point of a slab in our DFT code, 3 runs (40 to 130 atoms): 31 to 317 s each on 16 vCPUs (Intel Xeon)."]}